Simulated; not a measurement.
{"material": "amorphous SiO₂/largely crystalline HfO₂ with an oxide layer of 50% Ge and 50% Y", "family": "dipole layers between amorphous silica and largely crystalline hafnia", "design": {"dopant": "Y", "codopant": "Ge", "share": 50}, "added_cations_1e14_per_cm2": {"Ge": 3.63, "Y": 3.63}, "method": "Learned potentials made this structure. NEP89 quenched the two films, and PET-MAD relaxed them, and then, with every mass set to 25 u, melted the middle of the stack at 5000 K, held it at 3200 K for 4.5 ps, cooled it to 1400 K in 9 ps and then to 100 K, and relaxed it. r²SCAN at 500 eV (PAW, Γ point, dipole correction) then relaxed it for up to 12 steps, towards 0.12 eV/Å. Atoms tagged 0 stayed where the potentials put them, and those tagged 2 moved as one body. The undoped stacks' and crystalline oxides' values were calculated beforehand in the DFT code, with the same PAW files. A threshold shift is the vacuum step of a blank, which is the same stack with a layer of HfO₂, less this stack's.", "check_against_measurements": "This method missed its check: for six elements, differences between mean shifts were 0.32 V off, where 0.25 was allowed and predicting no change gives 0.44. That supports a large change's direction, and not its size. The other quantities are unchecked. No measured shift was compared for Ge. Measured with Y alone, in other stacks: −0.14 V for 0.1 nm of its oxide, and −0.22 V for 0.7 nm (Zheng et al., IEEE Transactions on Electron Devices, 2022).", "limits": "There is no silicon channel, gate metal or fixed charge, and the layer was put at the interface by hand. The potentials have no explicit long-range electrostatics. PET-MAD's energies favour large dipoles more than r²SCAN's do, so it probably exaggerates differences between layers. The slab's free faces can set its gap. The melt's height is fixed by an assumed volume for each oxide, which the added thickness mostly repeats.", "note": "This is one small glass. Its step scatters from glass to glass by 0.6 to 1.2 V, depending on the layer, so only the mean of many is a prediction. A state's shares are as the DFT code divides it among the atoms, and another division would give other shares.", "zero_of_the_shifts": "The blank only adds HfO₂ to HfO₂, which should shift nothing, yet its vacuum step lies 0.26 ± 0.05 V from that of the stack with no layer, for an unknown cause. So the zero of these shifts is unsure by about that much, and those from the blank were mostly more negative than the measured ones. This layer's mean shift is negative from the blank and positive from the stack with no layer, so the calculation doesn't show which way it moves a threshold.", "threshold_shift_of_all_cells_V": {"mean": -0.162, "standard_error": 0.073, "cells": 127, "mean_from_the_stack_with_no_layer": 0.098}, "left_out_of_the_mean_because": "the gap was under 0.2 eV", "r2SCAN": {"vacuum_step_hafnia_less_silica_eV": -1.413, "slab_gap_eV": 0.011, "highest_filled_state_shares": {"O": 0.83, "Si": 0.03, "Hf": 0.0, "Y": 0.0, "Ge": 0.13}, "lowest_empty_state_shares": {"O": 0.95, "Si": 0.0, "Hf": 0.02, "Y": 0.01, "Ge": 0.01}, "threshold_shift_V": -0.107, "largest_force_left_eV_per_angstrom": 0.107, "dopants": {"Ge": {"effective_coordination_number": 3.68, "oxygen_bond_angstrom": 1.783, "share_of_its_oxygens_on_Si": 0.43, "share_of_its_oxygens_on_Hf": 0.36}, "Y": {"effective_coordination_number": 5.11, "oxygen_bond_angstrom": 2.252, "share_of_its_oxygens_on_Si": 0.16, "share_of_its_oxygens_on_Hf": 0.74}}, "Si_O_Si_bridges": 44, "oxygens_on_one_Si": 9, "O_O_bonds": 0}, "structure_from_the_learned_potentials": {"cell_angstrom": [10.5, 10.5, 29.0], "elements": "O Si O Si O O O Si O O Si Si O O Si Si O Si O Si O O O O O O Si O O Si Si O Si O O O O O O O O O Si O Si Si Si Si O O O O O O O O Si Si O O O O Si Si O O Si O O O O Si O O Hf O Hf O O O O O O O Hf Hf O Hf O O O O O O O O O O O Hf O Hf O O O Hf Hf O Hf O Hf O O O O Hf O O O O O Hf Hf Hf O Hf O Hf O O O O O Hf Hf O Hf Hf Hf O Hf O Hf O O Y O O O O O Y O Y O Ge Ge O O O O Ge O O Y Ge", "tags": "1001101011100111000101100011100111001000000110010111100010001011001111101211211111111112221221112222222121112221222121212221111122212112222111221111111111111111111111", "positions_angstrom": [[3.914, 2.98, 11.607], [8.084, 5.656, 6.534], [2.458, 1.23, 7.73], [9.651, 3.037, 11.211], [4.065, 6.096, 9.847], [4.621, 7.228, 5.439], [0.668, 3.036, 11.662], [8.967, 0.831, 7.118], [3.954, 7.159, 12.196], [5.615, 8.3, 10.429], [2.302, 3.433, 11.586], [7.81, 8.662, 6.735], [7.625, 8.585, 8.369], [8.359, 6.435, 10.684], [3.075, 6.345, 11.116], [6.586, 9.215, 9.513], [8.011, 5.58, 8.162], [2.859, 3.557, 5.701], [8.404, 7.239, 6.207], [7.583, 6.053, 12.077], [5.014, 1.647, 7.177], [8.517, 5.869, 13.372], [6.235, 1.998, 12.056], [6.356, 9.006, 6.104], [0.539, 3.223, 7.899], [4.599, 8.04, 7.902], [4.951, 1.911, 11.016], [9.36, 4.165, 10.059], [6.586, 7.215, 12.509], [5.016, 5.669, 5.853], [3.93, 6.607, 8.329], [9.076, 1.558, 10.859], [1.23, 7.407, 9.139], [2.386, 5.055, 11.716], [9.648, 1.973, 6.17], [4.716, 5.544, 7.431], [1.478, 0.63, 10.237], [10.43, 6.488, 8.886], [6.643, 5.344, 5.769], [5.637, 10.237, 8.692], [2.336, 6.854, 8.086], [2.965, 3.714, 7.312], [6.07, 1.26, 8.324], [2.316, 3.16, 9.803], [5.312, 8.044, 12.017], [10.417, 3.417, 6.38], [4.815, 8.59, 6.373], [8.625, 9.724, 14.539], [9.85, 0.458, 8.413], [9.892, 9.652, 10.783], [8.634, 10.31, 12.986], [8.686, 3.273, 12.553], [1.844, 7.291, 10.635], [3.967, 4.629, 5.106], [7.546, 1.38, 7.676], [0.984, 8.976, 8.978], [8.708, 0.051, 11.402], [3.644, 0.997, 6.588], [3.87, 9.921, 6.158], [9.304, 4.615, 6.149], [4.154, 0.508, 10.956], [1.226, 3.705, 5.397], [9.077, 5.666, 9.43], [7.009, 3.285, 12.598], [8.76, 9.914, 6.33], [3.258, 1.998, 5.341], [0.279, 10.274, 9.568], [7.377, 10.106, 10.609], [5.73, 2.199, 9.598], [6.684, 4.681, 11.836], [8.618, 0.063, 20.038], [2.073, 2.758, 8.265], [2.1, 4.17, 16.258], [3.32, 9.213, 22.072], [8.565, 4.221, 18.052], [8.656, 5.389, 19.808], [1.568, 8.099, 22.358], [1.748, 7.387, 16.376], [3.277, 2.581, 18.377], [9.817, 8.761, 15.001], [3.667, 7.671, 18.184], [10.453, 5.237, 18.004], [1.584, 5.307, 19.918], [6.817, 2.554, 18.181], [3.256, 1.121, 19.706], [1.656, 3.903, 18.386], [5.088, 7.896, 20.266], [10.319, 0.186, 23.46], [8.568, 4.284, 23.887], [5.066, 4.283, 23.894], [8.604, 7.887, 20.246], [8.57, 1.478, 23.836], [1.571, 9.538, 23.884], [5.076, 5.356, 20.052], [1.471, 2.627, 20.204], [0.665, 1.814, 15.435], [10.318, 9.214, 22.071], [8.567, 9.536, 23.886], [5.068, 6.726, 23.837], [3.32, 5.433, 23.463], [10.316, 1.436, 21.876], [3.32, 0.183, 23.463], [1.565, 6.728, 23.829], [8.576, 2.612, 20.179], [1.564, 1.479, 23.833], [10.294, 1.339, 19.712], [10.376, 6.515, 19.685], [3.505, 10.276, 18.136], [6.819, 0.184, 23.463], [3.321, 3.964, 22.072], [8.567, 2.848, 22.361], [6.817, 10.387, 18.165], [6.814, 3.965, 22.073], [3.32, 1.437, 21.881], [5.069, 9.535, 23.89], [8.664, 4.385, 14.693], [6.813, 6.687, 21.881], [5.27, 0.284, 15.437], [6.816, 9.215, 22.071], [1.598, 7.832, 20.096], [10.318, 6.686, 21.876], [8.567, 8.099, 22.36], [6.817, 5.433, 23.465], [3.369, 6.452, 19.793], [5.143, 2.588, 20.22], [8.473, 9.178, 18.609], [6.749, 5.091, 18.242], [5.077, 3.84, 18.474], [1.571, 4.286, 23.886], [3.32, 6.687, 21.879], [5.072, 1.478, 23.839], [8.557, 0.605, 15.45], [8.57, 6.725, 23.83], [6.847, 1.296, 19.759], [6.833, 6.442, 19.758], [10.32, 3.962, 22.071], [5.068, 8.097, 22.362], [1.57, 2.848, 22.359], [10.319, 5.434, 23.46], [9.878, 0.211, 17.757], [5.146, 9.165, 18.616], [5.096, 0.081, 20.063], [5.068, 2.847, 22.363], [6.817, 1.439, 21.879], [10.078, 7.925, 18.096], [1.752, 8.958, 18.072], [3.387, 5.134, 18.196], [7.263, 8.907, 14.829], [6.863, 7.885, 18.322], [0.109, 4.576, 14.606], [2.345, 3.098, 13.426], [6.348, 2.025, 15.992], [5.15, 9.3, 13.01], [10.238, 6.902, 16.018], [1.431, 0.121, 19.649], [2.536, 0.026, 11.606], [9.782, 1.504, 16.481], [6.878, 3.377, 14.208], [4.744, 7.887, 15.54], [8.632, 2.916, 16.297], [8.491, 5.47, 16.321], [1.403, 3.365, 14.851], [10.41, 2.638, 18.065], [5.094, 3.705, 16.505], [3.543, 6.266, 16.284], [5.526, 9.22, 14.76]]}, "structure_after_r2SCAN": {"cell_angstrom": [10.5, 10.5, 29.0], "elements": "O Si O Si O O O Si O O Si Si O O Si Si O Si O Si O O O O O O Si O O Si Si O Si O O O O O O O O O Si O Si Si Si Si O O O O O O O O Si Si O O O O Si Si O O Si O O O O Si O O Hf O Hf O O O O O O O Hf Hf O Hf O O O O O O O O O O O Hf O Hf O O O Hf Hf O Hf O Hf O O O O Hf O O O O O Hf Hf Hf O Hf O Hf O O O O O Hf Hf O Hf Hf Hf O Hf O Hf O O Y O O O O O Y O Y O Ge Ge O O O O Ge O O Y Ge", "tags": "1001101011100111000101100011100111001000000110010111100010001011001111101211211111111112221221112222222121112221222121212221111122212112222111221111111111111111111111", "positions_angstrom": [[4.1, 3.34, 11.359], [8.084, 5.656, 6.534], [2.458, 1.23, 7.73], [9.729, 3.127, 11.152], [4.078, 6.138, 9.862], [4.621, 7.228, 5.439], [0.753, 3.142, 11.604], [8.967, 0.831, 7.118], [3.991, 7.295, 12.186], [5.695, 8.309, 10.412], [2.412, 3.546, 11.522], [7.81, 8.662, 6.735], [7.625, 8.585, 8.369], [8.339, 6.576, 10.603], [3.105, 6.448, 11.123], [6.63, 9.25, 9.496], [8.011, 5.58, 8.162], [2.859, 3.557, 5.701], [8.404, 7.239, 6.207], [7.671, 6.164, 12.029], [5.014, 1.647, 7.177], [8.74, 6.005, 13.211], [6.276, 2.146, 12.111], [6.356, 9.006, 6.104], [0.539, 3.223, 7.899], [4.599, 8.04, 7.902], [5.054, 2.104, 11.004], [9.389, 4.27, 10.059], [6.622, 7.25, 12.556], [5.016, 5.669, 5.853], [3.93, 6.607, 8.329], [9.145, 1.681, 10.71], [1.23, 7.409, 9.129], [2.405, 5.164, 11.744], [9.648, 1.973, 6.17], [4.716, 5.544, 7.431], [1.496, 0.667, 10.195], [10.43, 6.488, 8.886], [6.643, 5.344, 5.769], [5.637, 10.237, 8.692], [2.336, 6.854, 8.086], [2.965, 3.714, 7.312], [6.07, 1.26, 8.324], [2.344, 3.155, 9.808], [5.396, 8.109, 11.993], [10.417, 3.417, 6.38], [4.815, 8.59, 6.373], [8.896, 10.003, 14.376], [9.85, 0.458, 8.413], [9.914, 9.725, 10.782], [8.697, 10.667, 12.891], [8.8, 3.317, 12.518], [1.86, 7.356, 10.626], [3.967, 4.629, 5.106], [7.546, 1.38, 7.676], [0.984, 8.976, 8.978], [8.746, 0.206, 11.292], [3.644, 0.997, 6.588], [3.87, 9.921, 6.158], [9.304, 4.615, 6.149], [4.13, 0.777, 11.021], [1.226, 3.705, 5.397], [9.062, 5.734, 9.408], [7.131, 3.404, 12.615], [8.76, 9.914, 6.33], [3.258, 1.998, 5.341], [0.292, 10.281, 9.537], [7.408, 10.204, 10.556], [5.845, 2.228, 9.593], [6.806, 4.771, 11.824], [8.969, 0.544, 19.689], [2.073, 2.758, 8.265], [2.489, 4.413, 15.913], [3.698, 9.727, 21.733], [8.846, 4.538, 17.936], [8.947, 5.876, 19.521], [1.945, 8.613, 22.019], [2.003, 7.702, 16.105], [3.676, 2.997, 18.067], [10.153, 9.078, 14.688], [3.98, 8.126, 17.844], [10.777, 5.512, 17.789], [1.947, 5.76, 19.632], [7.115, 3.024, 17.937], [3.64, 1.53, 19.41], [1.984, 4.311, 18.127], [5.454, 8.38, 19.897], [10.696, 0.7, 23.122], [8.945, 4.797, 23.548], [5.444, 4.797, 23.555], [8.943, 8.375, 19.909], [8.947, 1.991, 23.496], [1.948, 10.051, 23.545], [5.406, 5.83, 19.761], [1.87, 3.087, 19.861], [1.002, 1.957, 15.144], [10.695, 9.727, 21.732], [8.944, 10.049, 23.547], [5.445, 7.24, 23.498], [3.697, 5.947, 23.124], [10.693, 1.95, 21.537], [3.698, 0.696, 23.124], [1.943, 7.241, 23.49], [8.998, 3.135, 19.724], [1.942, 1.993, 23.494], [10.71, 1.711, 19.421], [10.727, 6.924, 19.392], [3.822, 10.722, 17.808], [7.196, 0.698, 23.124], [3.698, 4.477, 21.733], [8.944, 3.362, 22.022], [7.193, 10.889, 17.788], [7.192, 4.478, 21.734], [3.697, 1.95, 21.542], [5.446, 10.048, 23.551], [8.958, 4.548, 14.55], [7.19, 7.201, 21.542], [5.577, 0.392, 15.376], [7.193, 9.729, 21.732], [1.929, 8.283, 19.734], [10.695, 7.199, 21.537], [8.944, 8.612, 22.021], [7.194, 5.946, 23.126], [3.686, 6.935, 19.47], [5.493, 3.04, 19.925], [8.834, 9.593, 18.282], [7.056, 5.519, 17.937], [5.406, 4.297, 18.304], [1.948, 4.799, 23.547], [3.697, 7.2, 21.54], [5.449, 1.991, 23.5], [8.854, 0.832, 15.359], [8.947, 7.238, 23.491], [7.208, 1.709, 19.462], [7.148, 6.941, 19.433], [10.697, 4.475, 21.732], [5.446, 8.61, 22.023], [1.947, 3.361, 22.02], [10.697, 5.947, 23.121], [10.372, 0.447, 17.499], [5.476, 9.605, 18.219], [5.48, 0.525, 19.685], [5.445, 3.36, 22.024], [7.194, 1.952, 21.54], [10.373, 8.256, 17.772], [2.044, 9.392, 17.742], [3.716, 5.541, 17.902], [7.588, 9.104, 14.696], [7.209, 8.353, 17.957], [0.408, 4.661, 14.334], [2.584, 3.025, 13.178], [6.742, 2.082, 15.932], [5.339, 9.46, 12.875], [10.485, 7.233, 15.739], [1.836, 0.534, 19.422], [2.582, 0.052, 11.521], [10.182, 1.777, 16.284], [7.09, 3.549, 14.225], [5.114, 8.03, 15.302], [8.985, 3.133, 16.174], [8.847, 5.724, 16.081], [1.711, 3.508, 14.616], [10.941, 2.869, 17.713], [5.286, 3.925, 16.261], [3.766, 6.581, 15.961], [5.858, 9.387, 14.575]]}, "run_times": ["melt and quench of 2 cells with the learned potential PET-MAD, 64 runs (166 atoms): 2,985 to 5,822 s each on 4 vCPUs (AMD EPYC, Intel Xeon).", "r²SCAN relaxation, 128 runs (166 atoms): 103 to 894 s each on 16 vCPUs (AMD EPYC, Intel Xeon).", "HSE06 single point, 4 runs (166 atoms): 470 to 863 s each on 16 vCPUs (AMD EPYC, Intel Xeon)."]}